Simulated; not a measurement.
{"formula": "Sc3Co8Sn", "space_group": "P3m1", "property": "magnetic ground state among collinear orders", "method": {"name": "r²SCAN", "program": "dft", "known_error": "On metals of V to Ni other than oxides and halides in our tests, it told rightly whether a magnet has a net moment or is an antiferromagnet in 82 of 96, made strong magnets' net moments 14% too large on average, and gave moments to 13 of 22 that have no magnetic order. Its competing phases and elements may have used any of our builds. Put on one zero, their energies agreed within 0.13 meV per atom in nine of ten, but about one magnetic run in fifty ended in another state."}, "notes": ["The moments are spins alone, and a site's is that within a sphere whose radius is about 0.4 of its atom's shortest bond.", "A label such as Sc1 counts that element's sites, in the structure's order.", "The values with spin–orbit coupling rest on a further run, with no atom moved and the spins started along c. All the others leave it out.", "Moments that are too large can reverse the polarisation's sign, as they do in iron.", "r²SCAN puts the magnetic metals Cr, Fe and Co too low in energy beside many of their compounds, so one that has been made can seem unstable, most of all where that element is among its competing phases.", "In our tests r²SCAN made most magnetic metals' net moments too large, a few by over half. A weak moment can be several times too large, and even a large one may not be real."], "caution": "Some of these results are doubtful; see the notes after them.", "values": {"magnetic_order": "ferromagnetic", "kind_of_order_is_decided_in_this_method": true, "net_moment_μB_per_formula_unit": 11.26, "magnetisation_T": 0.79, "site_moments_μB": {"Sc1": -0.36, "Sc2": -0.4, "Sc3": -0.36, "Co1": 1.7, "Co2": 1.75, "Co3": 1.7, "Co4": 1.83, "Sn": 0.05}, "spin_polarisation_at_fermi_level_percent": -68, "with_spin_orbit": {"sizes_of_spin_moments_μB": {"Sc": 0.37, "Co": {"from": 1.7, "to": 1.84}}, "net_spin_moment_μB_per_formula_unit": 11.26}, "without_it_on_the_same_k_points": {"sizes_of_spin_moments_μB": {"Sc": 0.37, "Co": {"from": 1.7, "to": 1.84}}, "net_spin_moment_μB_per_formula_unit": 11.27}, "list_of_orders": [{"order": "parallel spins", "energy_meV_per_magnetic_atom": 0}, {"order": "spins opposed in all of the Co1–Co3 pairs at 2.42 Å, none of the Co2–Co3 pairs at 2.46 Å, none of the Co1–Co4 pairs at 2.49 Å and none of the Co2–Co4 pairs at 2.51 Å", "energy_meV_per_magnetic_atom": 33}, {"order": "spins opposed in none of the Co1–Co3 pairs at 2.42 Å, none of the Co2–Co3 pairs at 2.46 Å, none of the Co1–Co4 pairs at 2.49 Å and all of the Co2–Co4 pairs at 2.51 Å", "energy_meV_per_magnetic_atom": 37}]}, "structure": {"cell": {"a": 4.851, "c": 8.113}, "sites": [["Sc", "1a", 0, 0, 0], ["Sc", "1a", 0, 0, 0.3778], ["Sc", "1b", "1/3", "2/3", 0.5127], ["Co", "1c", "2/3", "1/3", 0.435], ["Co", "1c", "2/3", "1/3", 0.9442], ["Co", "3d", 0.4983, 0.5017, 0.1924], ["Co", "3d", 0.8346, 0.1654, 0.6883], ["Sn", "1b", "1/3", "2/3", 0.8811]], "relaxed_in": "r²SCAN", "starting_structure": "a calculated one from the Alexandria database"}, "ground_state": {"method": "r²SCAN", "program": "dft", "energy_above_hull_meV_per_atom": 27}, "notes_on_the_results": {"notes": ["By their coarse meshes of k-points, the list's energies can be several meV off.", "The polarisation is averaged over about 0.1 eV, and is negative since it favours the minority spin.", "The opposed moments on Sc are too small to count in the order's name, and over 0.5 μB they would make it ferrimagnetic.", "This is the lowest state found from 20 collinear starts. The list's distances and energies, per Co, are from rougher runs with fewer k-points, on the structure relaxed from parallel spins. With the two compared states relaxed and with the full k-points, the best other state lies 29 meV per Co higher. The list leaves out further states, from +42 up.", "In its magnetic order, a distortion strains the crystal by up to 0.5% and shifts atoms by up to 0.04 Å, which is averaged out in the structure that is given."]}}